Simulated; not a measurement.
{"formula": "Fe2Co2NiIrAl2", "space_group": "P-4m2", "property": "Mössbauer parameters", "of": {"nucleus": "193Ir"}, "method": {"name": "r²SCAN", "program": "dft", "known_error": "These runs use the DFT code's usual PAW data, as the ground state did."}, "notes": ["The hyperfine field rests on the calculated magnetic order, leaves out its orbital and dipolar parts, which can be as large, and isn't given as a value. It has hardly been tested at this nucleus, and may be several times off.", "Spin–orbit coupling is left out, which can move the gradients at and beside Ir. In our tests it moved some heavy elements' by next to nothing, and Bi's in Bi₂Se₃ by over half.", "The gradients are those of the magnetic state, whose order, uneven filling of the orbitals or slight distortion can give a site a gradient or an asymmetry that the structure's symmetry forbids.", "The remaining notes are on the crystal's structure and ground state.", "r²SCAN puts the magnetic metals Cr, Fe and Co too low in energy beside many of their compounds, so one that has been made can seem unstable, most of all where that element is among its competing phases.", "r²SCAN can give a metal moments that are too large, or that the real one lacks, and can choose the wrong order."], "structure": {"cell": {"a": 4.105, "c": 5.802}, "sites": [["Fe", "2g", 0, 0.5, 0.2416], ["Co", "1a", 0, 0, 0], ["Co", "1c", 0.5, 0.5, 0.5], ["Ni", "1b", 0.5, 0.5, 0], ["Ir", "1d", 0, 0, 0.5], ["Al", "2g", 0, 0.5, 0.7557]], "relaxed_in": "r²SCAN", "starting_structure": "a calculated one from the Open Quantum Materials Database"}, "values": {"sites": {"Ir": {"isomer_shift_mm_per_s": 0.55, "quadrupole_splitting_mm_per_s": -0.54, "Vzz_1e21_V_per_m2": -3.53, "asymmetry": 0, "Vzz_axis": "along c", "contact_hyperfine_field_T": null}}}, "ground_state": {"method": "r²SCAN", "program": "dft", "energy_above_hull_meV_per_atom": 79, "magnetic_order": "ferromagnetic"}, "notes_on_the_results": {"notes": ["The parameters are for atoms at rest. Velocities are for the γ ray of 73 keV. The splitting has the sign of eQVzz, for the ground level's tabulated quadrupole moment Q of +751 mb (Stone, IAEA, INDC(NDS)-0833, 2021).", "At Ir the calculation gives a contact hyperfine field of −42.7 T, counted as positive along the crystal's net spin moment.", "By Löwdin's projections in the DFT code, Ir's d orbitals hold 8.21 electrons, and dxy + dx²−y² − (dxz + dyz)/2 − dz² is 0.00, with z along the axis of Vzz. These counts move charge from anions to cations, so they compare only between sites with like neighbours, and to about 0.03 electron. A positive imbalance makes Vzz more positive, but uneven p orbitals, which aren't counted, often outweigh it.", "The isomer shift is against Ir metal, from the density at the nucleus by a straight line that is fitted to the measured shifts of 7 sites. So few sites make the known error itself unsure, and five of them are complex ions, which we calculated in salts of our own choice."]}, "run_times": {"this_property": ["r²SCAN single point with electric field gradients (8 atoms, 3,920 k-points, spin-polarised): 81 s on 16 vCPUs (Intel Xeon).", "r²SCAN single point with electric field gradients on a coarser k-mesh as a check (8 atoms, 1,936 k-points, spin-polarised): 75 s on 4 vCPUs (Intel Xeon).", "r²SCAN single point (8 atoms, 864 k-points, spin-polarised): 3.9 min on 4 vCPUs (Intel Xeon).", "Together these used 42 vCPU-minutes."]}}